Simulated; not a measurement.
{"material": "amorphous SiO₂/largely crystalline HfO₂ with an oxide layer of 50% Ag and 50% Sn", "family": "dipole layers between amorphous silica and largely crystalline hafnia", "design": {"dopant": "Ag", "codopant": "Sn", "share": 50}, "added_cations_1e14_per_cm2": {"Ag": 3.63, "Sn": 3.63}, "method": "Learned potentials made this structure. NEP89 quenched the two films, and PET-MAD relaxed them, and then, with every mass set to 25 u, melted the middle of the stack at 5000 K, held it at 3200 K for 4.5 ps, cooled it to 1400 K in 9 ps and then to 100 K, and relaxed it. r²SCAN at 500 eV (PAW, Γ point, dipole correction) then relaxed it for up to 12 steps, towards 0.12 eV/Å. Atoms tagged 0 stayed where the potentials put them, and those tagged 2 moved as one body. The undoped stacks' and crystalline oxides' values were calculated beforehand in the DFT code, with the same PAW files. A threshold shift is the vacuum step of a blank, which is the same stack with a layer of HfO₂, less this stack's.", "check_against_measurements": "This method missed its check: for six elements, differences between mean shifts were 0.32 V off, where 0.25 was allowed and predicting no change gives 0.44. That supports a large change's direction, and not its size. The other quantities are unchecked. No measured shift was compared for Ag. No measured shift was compared for Sn.", "limits": "There is no silicon channel, gate metal or fixed charge, and the layer was put at the interface by hand. The potentials have no explicit long-range electrostatics. PET-MAD's energies favour large dipoles more than r²SCAN's do, so it probably exaggerates differences between layers. The slab's free faces can set its gap. The melt's height is fixed by an assumed volume for each oxide, which the added thickness mostly repeats.", "note": "This is one small glass. Its step scatters from glass to glass by 0.6 to 1.2 V, depending on the layer, so only the mean of many is a prediction. A state's shares are as the DFT code divides it among the atoms, and another division would give other shares.", "zero_of_the_shifts": "The blank only adds HfO₂ to HfO₂, which should shift nothing, yet its vacuum step lies 0.26 ± 0.05 V from that of the stack with no layer, for an unknown cause. So the zero of these shifts is unsure by about that much, and those from the blank were mostly more negative than the measured ones.", "threshold_shift_of_all_cells_V": {"mean": -0.548, "standard_error": 0.089, "cells": 108, "mean_from_the_stack_with_no_layer": -0.274}, "r2SCAN": {"vacuum_step_hafnia_less_silica_eV": -0.95, "slab_gap_eV": 0.99, "highest_filled_state_shares": {"O": 0.42, "Si": 0.0, "Hf": 0.03, "Ag": 0.55, "Sn": 0.0}, "lowest_empty_state_shares": {"O": 0.48, "Si": 0.02, "Hf": 0.02, "Ag": 0.24, "Sn": 0.25}, "threshold_shift_V": -1.053, "largest_force_left_eV_per_angstrom": 0.104, "dopants": {"Ag": {"effective_coordination_number": 3.02, "oxygen_bond_angstrom": 2.293, "share_of_its_oxygens_on_Si": 0.5, "share_of_its_oxygens_on_Hf": 0.5}, "Sn": {"effective_coordination_number": 4.8, "oxygen_bond_angstrom": 2.043, "share_of_its_oxygens_on_Si": 0.47, "share_of_its_oxygens_on_Hf": 0.59}}, "Si_O_Si_bridges": 42, "oxygens_on_one_Si": 12, "O_O_bonds": 0}, "structure_from_the_learned_potentials": {"cell_angstrom": [10.5, 10.5, 30.0], "elements": "O O Si O Si Si Si O O O O Si O O O O O O O Si O Si O Si O Si Si O O Si O Si O O O O O Si O O Si O Si Si O O Si O O O O Si Si O O O Si O Si O O O O O O O O Si O Si Si O Hf O O Hf O Hf O O Hf O Hf O O O O O Hf Hf O O Hf O O O O Hf O O Hf O O O O O O O Hf Hf O O O O Hf O Hf O Hf Hf O O Hf Hf Hf O O Hf O O Hf O Hf O O O O Hf O Hf O O O O O O Ag O Ag O Ag Sn O O O Sn O Sn Ag Sn O O", "tags": "011100011011011010010101011011011011110001000101111110110001100010011101221111111222212112211211212112111122122121222221122211212222211122112121111111111111111111", "positions_angstrom": [[1.367, 3.552, 9.446], [1.08, 5.126, 11.616], [6.906, 4.852, 9.954], [3.433, 3.225, 13.909], [2.68, 0.043, 7.651], [1.785, 3.06, 7.95], [7.221, 2.867, 6.335], [4.669, 9.014, 16.087], [8.95, 9.587, 11.444], [1.906, 1.447, 7.883], [6.198, 9.127, 11.798], [4.746, 8.631, 12.336], [5.672, 4.278, 9.038], [6.093, 5.023, 13.808], [5.053, 7.236, 13.119], [3.459, 10.0, 8.997], [3.707, 1.633, 15.865], [0.466, 3.497, 7.025], [2.461, 7.602, 8.977], [2.582, 2.17, 14.785], [6.526, 1.433, 5.934], [0.135, 6.117, 15.661], [8.234, 2.994, 7.687], [7.407, 9.964, 11.025], [9.153, 5.465, 6.957], [5.451, 5.722, 12.529], [8.517, 0.456, 15.68], [6.089, 9.77, 7.168], [7.035, 0.96, 11.465], [6.425, 1.977, 12.578], [8.081, 5.749, 9.276], [10.476, 8.976, 11.31], [10.213, 2.923, 11.491], [5.876, 3.805, 6.548], [3.77, 9.548, 13.286], [10.325, 7.396, 11.719], [6.297, 5.789, 11.149], [1.143, 3.609, 11.033], [10.291, 7.312, 8.27], [7.688, 7.738, 7.745], [4.943, 3.433, 7.859], [8.671, 2.056, 16.046], [8.811, 6.591, 8.078], [9.366, 3.856, 6.805], [3.839, 0.305, 6.503], [3.764, 8.307, 11.106], [5.399, 0.698, 6.9], [2.495, 2.898, 11.577], [9.116, 5.086, 12.466], [4.003, 5.058, 12.159], [1.742, 8.992, 17.514], [0.001, 5.976, 12.485], [8.759, 3.589, 11.883], [5.242, 8.067, 8.958], [7.778, 3.651, 10.6], [2.082, 0.876, 13.961], [3.756, 8.474, 9.529], [8.5, 3.417, 5.415], [6.584, 8.789, 8.335], [5.209, 2.814, 11.853], [0.449, 6.12, 14.044], [1.533, 9.385, 7.355], [3.312, 3.668, 7.648], [7.314, 9.8, 9.384], [5.651, 1.396, 13.85], [0.505, 9.265, 9.747], [5.182, 1.82, 8.09], [2.124, 9.794, 13.613], [7.813, 2.815, 12.978], [3.798, 3.463, 12.36], [1.046, 8.33, 8.533], [1.114, 9.557, 12.348], [8.438, 9.663, 23.05], [4.94, 0.599, 24.577], [7.058, 1.305, 19.611], [1.318, 0.073, 19.144], [1.37, 9.379, 20.89], [4.883, 5.519, 19.023], [8.425, 9.405, 20.898], [1.627, 1.678, 20.382], [10.348, 2.974, 20.405], [10.185, 5.531, 22.769], [1.434, 4.412, 23.054], [3.188, 0.275, 22.766], [3.186, 5.523, 22.759], [9.834, 7.486, 16.022], [10.188, 0.28, 22.758], [9.767, 4.762, 16.067], [1.505, 5.624, 18.806], [6.688, 6.999, 24.151], [1.436, 0.597, 24.579], [1.517, 6.155, 16.596], [5.104, 0.329, 19.381], [1.433, 3.039, 24.528], [9.818, 1.223, 19.636], [0.287, 3.712, 18.476], [4.933, 3.041, 24.532], [0.037, 9.318, 16.501], [3.186, 2.997, 22.572], [5.022, 9.433, 20.962], [6.598, 3.01, 20.483], [8.435, 5.851, 24.585], [1.621, 6.892, 20.405], [1.414, 4.224, 20.889], [3.331, 6.948, 18.414], [4.96, 4.312, 20.894], [10.186, 8.254, 22.571], [6.687, 8.252, 22.568], [6.68, 7.902, 20.426], [10.188, 7.001, 24.156], [4.937, 5.85, 24.573], [5.799, 1.123, 17.242], [10.188, 3.004, 22.571], [8.478, 3.774, 20.803], [3.188, 6.996, 24.147], [3.187, 8.248, 22.563], [10.188, 1.747, 24.152], [6.689, 0.28, 22.76], [6.688, 1.745, 24.156], [3.216, 2.915, 20.429], [10.164, 9.179, 18.871], [8.438, 0.598, 24.578], [1.437, 9.662, 23.05], [3.187, 1.746, 24.156], [10.13, 7.776, 20.415], [3.136, 4.346, 18.98], [8.436, 8.293, 24.524], [3.214, 8.2, 20.424], [4.936, 8.291, 24.521], [8.439, 3.039, 24.526], [4.936, 4.408, 23.053], [6.688, 5.527, 22.762], [8.437, 4.414, 23.056], [3.298, 9.848, 19.215], [8.655, 10.113, 17.114], [8.357, 6.898, 20.701], [1.439, 8.291, 24.522], [4.938, 9.662, 23.05], [9.863, 10.427, 14.955], [8.405, 10.39, 19.153], [1.439, 5.85, 24.58], [10.203, 6.386, 18.909], [6.682, 3.001, 22.575], [6.037, 3.749, 18.674], [1.772, 8.878, 14.93], [6.587, 9.336, 18.925], [8.336, 5.733, 17.888], [0.664, 0.876, 17.325], [6.722, 7.995, 16.78], [4.613, 4.783, 16.846], [7.846, 4.806, 14.995], [4.717, 2.861, 17.3], [7.205, 10.253, 15.06], [1.414, 3.004, 15.492], [3.692, 1.838, 18.666], [10.442, 2.722, 16.755], [4.903, 1.723, 20.837], [5.327, 0.3, 15.46], [4.664, 6.141, 15.231], [2.997, 7.861, 16.517], [6.493, 6.645, 18.625], [4.836, 6.92, 20.557]]}, "structure_after_r2SCAN": {"cell_angstrom": [10.5, 10.5, 30.0], "elements": "O O Si O Si Si Si O O O O Si O O O O O O O Si O Si O Si O Si Si O O Si O Si O O O O O Si O O Si O Si Si O O Si O O O O Si Si O O O Si O Si O O O O O O O O Si O Si Si O Hf O O Hf O Hf O O Hf O Hf O O O O O Hf Hf O O Hf O O O O Hf O O Hf O O O O O O O Hf Hf O O O O Hf O Hf O Hf Hf O O Hf Hf Hf O O Hf O O Hf O Hf O O O O Hf O Hf O O O O O O Ag O Ag O Ag Sn O O O Sn O Sn Ag Sn O O", "tags": "011100011011011010010101011011011011110001000101111110110001100010011101221111111222212112211211212112111122122121222221122211212222211122112121111111111111111111", "positions_angstrom": [[1.367, 3.552, 9.446], [1.144, 5.119, 11.56], [6.925, 4.839, 9.942], [3.591, 3.238, 13.825], [2.68, 0.043, 7.651], [1.785, 3.06, 7.95], [7.221, 2.867, 6.335], [4.863, 8.979, 15.95], [8.991, 9.572, 11.444], [1.906, 1.447, 7.883], [6.265, 9.114, 11.786], [4.816, 8.621, 12.304], [5.672, 4.278, 9.038], [6.218, 5.008, 13.711], [5.119, 7.224, 13.101], [3.459, 10.0, 8.997], [3.848, 1.65, 15.767], [0.466, 3.497, 7.025], [2.461, 7.602, 8.977], [2.732, 2.177, 14.681], [6.526, 1.433, 5.934], [0.366, 6.138, 15.569], [8.234, 2.994, 7.687], [7.461, 9.957, 11.011], [9.153, 5.465, 6.957], [5.521, 5.718, 12.472], [8.712, 0.485, 15.487], [6.089, 9.77, 7.168], [7.108, 0.966, 11.399], [6.49, 1.978, 12.501], [8.081, 5.749, 9.276], [10.515, 8.971, 11.307], [10.268, 2.909, 11.5], [5.876, 3.805, 6.548], [3.865, 9.566, 13.225], [10.369, 7.386, 11.677], [6.344, 5.831, 11.096], [1.192, 3.59, 11.031], [10.291, 7.312, 8.27], [7.688, 7.738, 7.745], [4.943, 3.433, 7.859], [8.882, 2.084, 15.867], [8.811, 6.591, 8.078], [9.366, 3.856, 6.805], [3.839, 0.305, 6.503], [3.811, 8.271, 11.099], [5.399, 0.698, 6.9], [2.569, 2.894, 11.532], [9.196, 5.08, 12.458], [4.074, 5.072, 12.083], [1.957, 9.041, 17.39], [0.082, 5.972, 12.435], [8.818, 3.588, 11.878], [5.242, 8.067, 8.958], [7.823, 3.664, 10.6], [2.203, 0.893, 13.864], [3.756, 8.474, 9.529], [8.5, 3.417, 5.415], [6.584, 8.789, 8.335], [5.304, 2.842, 11.752], [0.62, 6.136, 13.949], [1.533, 9.385, 7.355], [3.312, 3.668, 7.648], [7.314, 9.8, 9.384], [5.654, 1.355, 13.71], [0.505, 9.265, 9.747], [5.182, 1.82, 8.09], [2.224, 9.81, 13.537], [7.873, 2.793, 12.955], [3.892, 3.474, 12.271], [1.046, 8.33, 8.533], [1.188, 9.55, 12.3], [8.723, 9.727, 22.835], [5.225, 0.663, 24.362], [7.327, 1.339, 19.421], [1.611, 0.126, 18.947], [1.634, 9.431, 20.662], [5.165, 5.559, 18.845], [8.704, 9.449, 20.686], [1.883, 1.722, 20.232], [10.602, 2.984, 20.214], [10.47, 5.595, 22.554], [1.718, 4.476, 22.839], [3.473, 0.339, 22.551], [3.471, 5.587, 22.544], [10.05, 7.494, 15.937], [10.473, 0.344, 22.543], [9.995, 4.786, 15.973], [1.76, 5.596, 18.767], [6.972, 7.063, 23.936], [1.72, 0.661, 24.364], [1.795, 6.187, 16.426], [5.374, 0.357, 19.18], [1.718, 3.103, 24.314], [10.084, 1.267, 19.406], [0.539, 3.724, 18.314], [5.217, 3.105, 24.317], [0.24, 9.352, 16.359], [3.47, 3.061, 22.357], [5.313, 9.48, 20.753], [6.87, 3.045, 20.271], [8.719, 5.915, 24.37], [1.9, 6.936, 20.276], [1.694, 4.302, 20.618], [3.59, 6.967, 18.262], [5.229, 4.361, 20.676], [10.471, 8.318, 22.357], [6.971, 8.316, 22.353], [6.968, 7.943, 20.234], [10.472, 7.065, 23.942], [5.222, 5.914, 24.359], [5.986, 1.178, 17.081], [10.473, 3.068, 22.356], [8.746, 3.807, 20.584], [3.472, 7.06, 23.932], [3.472, 8.312, 22.348], [10.473, 1.811, 23.937], [6.973, 0.344, 22.546], [6.972, 1.809, 23.941], [3.484, 2.932, 20.229], [10.403, 9.234, 18.653], [8.723, 0.662, 24.363], [1.722, 9.726, 22.835], [3.472, 1.81, 23.942], [10.41, 7.841, 20.212], [3.443, 4.305, 18.694], [8.721, 8.357, 24.309], [3.502, 8.236, 20.237], [5.221, 8.355, 24.306], [8.724, 3.103, 24.311], [5.221, 4.472, 22.838], [6.972, 5.591, 22.547], [8.722, 4.478, 22.841], [3.587, 9.85, 19.015], [8.842, 10.142, 16.914], [8.65, 6.948, 20.494], [1.724, 8.355, 24.308], [5.223, 9.726, 22.835], [10.042, 10.418, 14.769], [8.66, 10.433, 18.95], [1.724, 5.914, 24.365], [10.506, 6.437, 18.711], [6.967, 3.065, 22.36], [6.253, 3.736, 18.453], [1.927, 8.876, 14.848], [6.854, 9.356, 18.706], [8.591, 5.791, 17.654], [0.892, 0.908, 17.122], [7.046, 8.02, 16.58], [4.911, 4.863, 16.669], [7.961, 4.789, 14.977], [4.85, 2.916, 17.164], [7.369, 10.338, 14.871], [1.569, 3.054, 15.334], [3.867, 1.802, 18.489], [10.629, 2.746, 16.609], [5.171, 1.773, 20.618], [5.482, 0.293, 15.357], [4.86, 6.184, 15.113], [3.18, 7.883, 16.424], [6.782, 6.65, 18.46], [5.117, 6.963, 20.37]]}, "run_times": ["melt and quench of 2 cells with the learned potential PET-MAD, 64 runs (162 atoms): 2,588 to 4,811 s each on 4 vCPUs (AMD EPYC, Intel Xeon).", "r²SCAN relaxation, 127 runs (162 atoms): 123 to 1,212 s each on 16 vCPUs (AMD EPYC, Intel Xeon).", "HSE06 single point, 3 runs (162 atoms): 427 to 565 s each on 16 vCPUs (AMD EPYC)."]}